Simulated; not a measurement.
{"formula": "Ti2NbPtN", "space_group": "P4/mmm", "property": "optical response and colour of a metal", "method": {"name": "r²SCAN", "program": "dft", "known_error": "In our tests on 21 metals, its reflectance near 633 nm missed the measured one by 4 percentage points in the median, but by 19 to 28 in copper, TiN and AuAl₂, and in an earlier test by 38 in VN."}, "notes": ["The spectrum is that of independent particles, without local fields or spin–orbit coupling. The free electrons' damping isn't calculated, but taken as 0.1 eV. The transitions between bands are smeared by 0.1 eV, and their lifetimes, which would smooth peaks and dips, are left out.", "A reflectance is a flat surface's at normal incidence, and the colour is that of its mirror reflection in daylight. They and ε are means over polarisations. The film is free-standing and has that mean ε, and the sunlight is AM1.5G. The sphere is far smaller than the wavelength, and a value for a range is a mean over photon energy.", "These are the figures of the magnetic order that is given, and can change much with that order. The plasma energy and colour can be far off if the moments are false.", "The lowest plasmon is taken as the first energy at which ε₁ rises through zero with an ε₂ under 2, or under 5 if that zero is sharp. The strongest peak of energy loss can lie far higher. Over 8 eV ε₁ often grazes zero, so the plasmon can be many eV wide, and another zero could have counted. Its energy hasn't been tested against measurement."], "caution": "The crystal's structure or ground state is in some doubt; see the notes after the results.", "values": {"unscreened_plasma_energy_of_free_electrons_eV": 3.69, "least_unscreened_plasma_energy_over_polarisations_eV": 3.48, "polarisation_of_plasmon_and_onset": "along c", "lowest_plasmon_eV": 13.59, "interband_onset_eV": null, "reflectance_percent": {"450 nm": 50, "550 nm": 55, "633 nm": 56, "650 nm": 56}, "permittivity_at_633_nm": {"ε1": 0.64, "ε2": 24}, "interband_ε2": {"0.5 eV": 40, "0.75 eV": 48, "1 eV": 38, "1.25 eV": 31, "1.5 eV": 28, "2 eV": 23, "3 eV": 11, "5 eV": 8.1}, "colour_CIELAB": {"L*": 79, "a*": -1, "b*": 5, "C*": 5}, "sunlight_absorbed_by_an_opaque_piece_percent": 43, "daylight_through_a_10_nm_film_percent": 21, "width_of_hyperbolic_range_eV": 0.0, "absorption_of_a_small_sphere_in_water_um2_per_um3": {"400 to 700 nm": 15, "700 to 1350 nm": 4.7}, "mean_interband_ε2_from_800_to_2500_nm": 37}, "structure": {"cell": {"a": 4.085, "c": 4.213}, "sites": [["Ti", "2e", 0, 0.5, 0.5], ["Nb", "1a", 0, 0, 0], ["Pt", "1c", 0.5, 0.5, 0], ["N", "1b", 0, 0, 0.5]], "relaxed_in": "r²SCAN", "starting_structure": "a calculated one from the Alexandria database"}, "ground_state": {"method": "r²SCAN", "program": "dft", "energy_above_hull_meV_per_atom": 90, "magnetic_order": "ferromagnetic"}, "notes_on_the_results": {"notes": ["The free electrons' plasma energy is 3.69 eV (3.5 across c and 4.1 along c). The plasmon is given for light polarised along c, where the crystal conducts best. That polarisation's ε₁ first rises through zero at 0.84 eV, but with an ε₂ of 42 that is too damped to count as a plasmon. The lowest zero that is sharp, or has little loss, is the plasmon at 13.59 eV.", "Up to 8 eV, the mean ε₂ of the transitions between bands has local peaks of 16 at 3.8 eV and 12 at 6.2 eV. For light polarised along c, the ε₂ of the transitions between bands is already over 1 at 0.3 eV, the lowest energy that is looked at, so no onset is given. A clear window, in which it stays under 1 just above the plasmon, is looked for only where the plasmon lies under 5 eV.", "At 633 nm, depending on the polarisation, it reflects 57% across c and 54% along c, a contrast of 3 points.", "Between 0.5 and 5 eV, a small sphere of it in water absorbs with its most prominent peak at 4.95 eV, where its cross-section for each volume is 56 μm² per μm³ and ε is −0.59 + 8.2i for the polarisation that absorbs most. The sphere's plasmon needs ε₁ near −3.5 and a small ε₂.", "From 2.02 eV to 2.46 eV, ε₁ is negative for one polarisation and positive for another, and that is the widest of several such stretches. But to count as hyperbolic it has to be larger in size than ε₂ in both, and no such range is 0.05 eV wide. Within that stretch it comes nearest at 2.28 eV, where ε is −2.5 + 20i across c and 2.2 + 18i along c.", "The remaining notes are on the crystal's structure and ground state.", "DFT often gives a metal weak moments that the real one lacks, so this one's may not be real."]}, "run_times": {"this_property": ["r²SCAN single point with independent-particle optics (5 atoms, 1,152 k-points, 288-point k-mesh for the optics, 75 bands, k·p interpolation between the k-points, spin-polarised): 89 s on 4 vCPUs (Intel Xeon)."]}}